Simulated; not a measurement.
{"formula": "Sr3Ti2TaO9", "space_group": "P-3m1", "property": "relaxed structure and formation energy", "method": {"name": "r²SCAN+U (U = 1.4 eV on Ti)", "program": "dft", "known_error": "On oxides and halides with a U in our tests, it missed measured formation enthalpies by 0.03 eV per atom and volumes by 1% on average. Its competing phases and elements may have used any of our builds. Put on one zero, their energies agreed within 0.13 meV per atom in nine of ten, but about one magnetic run in fifty ended in another state."}, "notes": ["A learned potential took the relaxation's first steps, and DFT finished it. No distortion of lower symmetry was looked for, except any that an order of spins or orbitals brings, so the crystal may be unstable against one.", "The energies of the metals with a U, and of O₂, F₂ and Cl₂, each have a shift that is fitted to measured formation enthalpies.", "The states at the Fermi level are averaged over about 0.1 eV.", "A label such as Sr1 counts that element's sites, in the structure's order.", "The formation energy is relative to fcc Sr (ferromagnetic in r²SCAN, unlike the real metal; the moments lower that metal by about 8 meV per Sr atom), Ti's fitted energy, bcc Ta and O₂'s fitted energy.", "Our list of phases has no other structure of this formula, so none was compared.", "r²SCAN+U can choose the wrong magnetic order, or give one to a crystal that really has none."], "caution": "Some of these results are doubtful; see the notes after them.", "values": {"formation_energy_eV_per_atom": -3.421, "energy_above_hull_meV_per_atom": 2, "band_gap_eV": 0.0, "states_at_fermi_level_per_eV_per_atom": 0.16, "unenhanced_sommerfeld_coefficient_mJ_per_K2_per_mol_of_atoms": 0.38, "density_g_per_cm3": 6.1, "volume_Å3_per_atom": 12.41, "magnetic_order": "antiferromagnetic", "kind_of_order_is_decided_in_this_method": true, "net_moment_μB_per_formula_unit": 0.0, "formation_energy_with_spin_orbit_eV_per_atom": -3.421, "band_gap_with_spin_orbit_eV": 0.0, "states_at_fermi_level_with_spin_orbit_per_eV_per_atom": 0.16, "dimensions_of_bonding": 3, "is_polar": false, "nearest_neighbours_Å": {"Ti–O": 1.95, "Ta–O": 1.98, "Sr–O": 2.77}, "neighbours": {"Sr1": "12 O at 2.80 Å [SrO₁₂ cuboctahedron]", "Sr2": "12 O (3 at 2.77, 6 at 2.80 and 3 at 2.83 Å) [SrO₁₂ cuboctahedron]", "Ti": "6 O (3 at 1.95 and 3 at 2.01 Å) [TiO₆ octahedron]", "Ta": "6 O at 1.98 Å [TaO₆ octahedron]", "O1": "2 Ti at 1.95 Å (180° apart) and 4 Sr (2 at 2.77 and 2 at 2.80 Å)", "O2": "1 Ta at 1.98 Å, 1 Ti at 2.01 Å (Ta–O–Ti 179°) and 4 Sr (3 at 2.80 and 1 at 2.83 Å)"}, "shortest_distances_of_other_pairs_Å": {"Sr–Ti": 3.33, "Sr–Ta": 3.43, "Ti–Ti": 3.89, "Sr–Sr": 3.94, "Ti–Ta": 3.99}, "lowest_mixture_of_other_formulas": [{"formula": "Sr2TiTaO6", "space_group": "P-1", "share_of_atoms": 0.667, "formation_energy_eV_per_atom": -3.406, "structure_is_from": "Alexandria"}, {"formula": "SrTiO3", "space_group": "Imma", "share_of_atoms": 0.333, "formation_energy_eV_per_atom": -3.459, "structure_is_by_analogy": true}], "energy_above_that_mixture_meV_per_atom": 2}, "structure": {"cell": {"a": 5.597, "c": 6.863}, "sites": [["Sr", "1a", 0, 0, 0], ["Sr", "2d", "1/3", "2/3", 0.3278], ["Ti", "2d", "1/3", "2/3", 0.8419], ["Ta", "1b", 0, 0, 0.5], ["O", "3e", 0.5, 0, 0], ["O", "6i", 0.1667, 0.8333, 0.6669]], "relaxed_in": "r²SCAN+U (U = 1.4 eV on Ti)", "before_relaxation": {"source": "a guess, made by putting other elements into another crystal's structure, and relaxing or resizing it with learned potentials", "space_group": "P-3m1", "cell": {"a": 5.592, "c": 6.859}, "sites": [["Sr", "1a", 0, 0, 0], ["Sr", "2d", "1/3", "2/3", 0.3294], ["Ti", "2d", "1/3", "2/3", 0.8424], ["Ta", "1b", 0, 0, 0.5], ["O", "3e", 0.5, 0, 0], ["O", "6i", 0.1667, 0.8333, 0.667]]}}, "notes_on_the_results": {"notes": ["The values with spin–orbit coupling rest on a further run, with no atom moved and the spins started along c. All the others leave it out. The coupling's change in the states at the Fermi level is only rough, above all near a band's edge, since its tetrahedra aren't corrected for the bands' curvature.", "The hull is built from a list of measured and predicted phases of these elements, in the same method. Most of those were relaxed by a learned potential and then loosely by DFT, which in a few left the potential's cell as it was. Where a further search of such a phase's structure and magnetic order ended lower and lowers the hull, that result counts.", "Through its 12 O, Sr1 shares faces with 6 Sr, 6 Ti and 2 Ta, and corners with 12 Sr. Through its 12 O, Sr2 shares faces with 6 Sr, 5 Ti and 3 Ta, and corners with 12 Sr. Through its 6 O, Ti shares faces with 8 Sr, and corners with 3 Ti (Ti–O–Ti 180°) and 3 Ta. Through its 6 O, Ta shares faces with 8 Sr, and corners with 6 Ti.", "The relaxed crystal is itself among the listed phases, one built by analogy with a form of Sr₃Ti₂NbO₉.", "The Ti ions lie on a symmetry axis and, by a rough count from the net moment, may have their d level partly filled, and no run started from a Jahn–Teller distortion that alternates from ion to ion. So r²SCAN+U could have missed a gap that needs such a distortion, or an order of the orbitals or charges.", "Occupations of the d shells' natural orbitals, out of 1 for each spin, with U = 1.4 eV on Ti: Ti, majority 0.28 × 3, 0.26 × 2 and minority 0.25 × 2, 0.15 × 3.", "The electrons with a U may settle in several states, and this is the lowest that a search found in this cell.", "Its Fermi level lies about 0.4 eV above a gap of about 2.9 eV, with 2 electrons between them for every 30 atoms.", "The crystal comes out as a metal with its U, which suits insulators: a U favours moments, and an order of charges or orbitals that would open a gap can be missed."]}, "run_times": {"relaxation_and_ground_state": ["The learned potential PET-MAD, first guess at the structure, which DFT may not use (15 atoms): 13 s on 4 vCPUs (AMD EPYC).", "r²SCAN+U single point, 6 runs (15 atoms): from 11 s (144 k-points, light settings) to 32 s (144 k-points, spin-polarised, light settings) on 4 vCPUs (AMD EPYC), summing to 1.9 min.", "r²SCAN+U single point, 9 runs (spin-polarised): from 11 s (30 atoms, 72 k-points, light settings) to 89 s (60 atoms, 72 k-points, light settings) on 16 vCPUs, summing to 4.4 min.", "r²SCAN+U search for the lowest filling of the orbitals, 2 runs (spin-polarised, light settings): 12 s (15 atoms, 18 k-points) and 13 s (30 atoms, 9 k-points) on 4 vCPUs (AMD EPYC).", "r²SCAN+U relaxation (15 atoms, 288 k-points, spin-polarised, 7 steps): 1.7 min on 16 vCPUs (AMD EPYC).", "r²SCAN+U single point, 2 runs (spin-polarised, light settings): 12 s (15 atoms, 288 k-points) and 18 s (30 atoms, 72 k-points) on 16 vCPUs (AMD EPYC).", "r²SCAN+U single point, 2 runs (30 atoms, 36 k-points, spin-polarised, light settings): 23 to 26 s each on 4 vCPUs (AMD EPYC).", "r²SCAN+U relaxation (30 atoms, 243 k-points, spin-polarised, 5 steps): 53 s on 16 vCPUs (AMD EPYC).", "r²SCAN+U single point with band energies (30 atoms, 243 k-points, bands at 69 k-points, spin-polarised): 49 s on 16 vCPUs (AMD EPYC).", "r²SCAN+U single point with density of states (30 atoms, 81 k-points, 648-point k-mesh for the density of states, spin-polarised): 43 s on 16 vCPUs (AMD EPYC).", "r²SCAN+U+SOC single point with density of states (30 atoms, 81 k-points, 648-point k-mesh for the density of states): 11 min on 16 vCPUs (AMD EPYC).", "Together these used 5.7 vCPU-hours."]}}